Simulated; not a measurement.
{"material": "amorphous Hf₀.₇Y₀.₃O₁.₈₅ on 4H-SiC", "family": "amorphous insulators on GaN and silicon carbide", "design": {"channel": "4H-SiC", "host": "Hf", "guest": "Y", "share": 0.3, "nitrogen": 0}, "what": "one periodic stack of amorphous Hf₀.₇Y₀.₃O₁.₈₅ and 4H-SiC(0001), with two interfaces", "formula": "Hf23Y10C120H24O73Si120", "method": "Quenched from the melt with the learned potential PET-MAD, and partly relaxed in r²SCAN with the channel's inner planes held. The barriers use this stack's line-up, HSE06 edges for the channel, and dielectric-dependent PBE0 edges for the vibrating glass. The channel is two mirrored halves, whose backs are capped with hydrogen and face each other across a gap.", "check_against_measurements": {"summary": "Barriers for holes were compared with 18 photoemission values from three groups, mostly of simple oxides on GaN. A change of insulator within one group's values was 0.63 eV off, against 1.03 eV for predicting no change, but among the metal oxides alone it was hardly better than predicting no change. Barriers for electrons failed the same check (1.6 eV off, no better than no change), and oxynitrides, the interface's own dipole and the other properties are unchecked.", "properties": {"barrier for holes": {"bar": "missed, with an error in a change of 0.63 eV, where 0.5 was allowed and predicting no change gives 1.03", "least_change_taken_as_resolved": "0.65 eV"}}, "failed": {"barrier for electrons": "an error in a change of 1.63 eV, against a bar of 0.50 and 1.60 for predicting no change"}}, "known_limit": "Against 12 measured cases on GaN and SiC, ten of this method's conduction edges were within about 0.8 eV, as often high as low. MgO's was about 3 eV too low, and that of an oxide of Al and Ti 1.5 eV too high. So a change in the barrier for electrons between insulators was no better than predicting none.", "caveats": ["By our own rule, a cell is partly crystallised if its cations' strongest Bragg peak is over half a perfect crystal's. Glassy ones have 0.15 to 0.4 of it, and some lie between.", "The hybrid's gaps of these glasses can miss those of real films by about 2 eV either way. Silica's is 9.9 eV against a measured 8.9 (Afanas'ev and Stesmans, 2000), and MgO's barriers on GaN are 2.3 eV for holes and 0.1 for electrons, against a measured 1.2 and 2.8 (Supardan and colleagues, 2019)."], "against_photoemission": "This very pair wasn't compared. In the check's HfO₂ on 4H-SiC, the insulator's conduction edge over the channel's valence edge is 0.23 eV above one group's measured value, and the barrier for holes is 0.57 eV above one group's measured value. This design may miss by another amount.", "quench_ps": 13.8, "partly_crystallised": false, "strongest_bragg_peak_of_the_cations": 0.405, "barriers_ev": {"electrons": 0.206, "holes": 2.844}, "r2scan_gap_at_one_k_point_ev": 2.434, "largest_force_left_ev_angstrom": 0.046, "structure_from_learned_potential": {"lattice_angstrom": [[9.228, 5.328, 0.0], [-9.228, 5.328, 0.0], [0.0, 0.0, 44.245]], "sites_fractional": [["Si", 0.0021, 0.5036, 0.6201], ["Si", 0.163, 0.835, 0.6188], ["Si", 0.9976, 0.0015, 0.6218], ["Si", 0.1646, 0.3355, 0.6208], ["Si", 0.3315, 0.6702, 0.621], ["Si", 0.3279, 0.1663, 0.6201], ["Si", 0.4946, 0.4982, 0.6196], ["Si", 0.6668, 0.8318, 0.6181], ["Si", 0.4963, 0.0028, 0.6191], ["Si", 0.6573, 0.3297, 0.6206], ["Si", 0.8306, 0.6644, 0.6198], ["Si", 0.829, 0.1651, 0.6209], ["C", 0.1658, 0.6684, 0.605], ["C", 0.3304, 0.0012, 0.605], ["C", 0.1634, 0.1674, 0.6059], ["C", 0.331, 0.5028, 0.6061], ["C", 0.4993, 0.8352, 0.6061], ["C", 0.4951, 0.3326, 0.6054], ["C", 0.6641, 0.6641, 0.605], ["C", 0.8317, 0.0009, 0.6056], ["C", 0.6645, 0.1676, 0.6057], ["C", 0.8302, 0.4971, 0.6066], ["C", 0.9953, 0.8336, 0.6059], ["C", 0.9962, 0.3333, 0.6064], ["Si", 0.1666, 0.6666, 0.5626], ["Si", 0.3328, 0.0004, 0.5625], ["Si", 0.166, 0.1667, 0.5632], ["Si", 0.3327, 0.5005, 0.5631], ["Si", 0.4996, 0.8335, 0.5628], ["Si", 0.499, 0.3331, 0.5627], ["Si", 0.6663, 0.666, 0.5624], ["Si", 0.8336, 0.0006, 0.5629], ["Si", 0.6667, 0.1671, 0.5628], ["Si", 0.8328, 0.4992, 0.5631], ["Si", 0.9989, 0.8336, 0.563], ["Si", 0.9991, 0.3331, 0.5632], ["C", 0.1667, 0.5, 0.5484], ["C", 0.3333, 0.8333, 0.5484], ["C", 0.1667, 1.0, 0.5484], ["C", 0.3333, 0.3333, 0.5484], ["C", 0.5, 0.6667, 0.5484], ["C", 0.5, 0.1667, 0.5484], ["C", 0.6667, 0.5, 0.5484], ["C", 0.8333, 0.8333, 0.5484], ["C", 0.6667, 1.0, 0.5484], ["C", 0.8333, 0.3333, 0.5484], ["C", 0.0, 0.6667, 0.5484], ["C", 0.0, 0.1667, 0.5484], ["Si", 0.1667, 0.5, 0.5056], ["Si", 0.3333, 0.8333, 0.5056], ["Si", 0.1667, 1.0, 0.5056], ["Si", 0.3333, 0.3333, 0.5056], ["Si", 0.5, 0.6667, 0.5056], ["Si", 0.5, 0.1667, 0.5056], ["Si", 0.6667, 0.5, 0.5056], ["Si", 0.8333, 0.8333, 0.5056], ["Si", 0.6667, 1.0, 0.5056], ["Si", 0.8333, 0.3333, 0.5056], ["Si", 0.0, 0.6667, 0.5056], ["Si", 0.0, 0.1667, 0.5056], ["C", 0.1667, 0.6667, 0.4913], ["C", 0.3333, 0.0, 0.4913], ["C", 0.1667, 0.1667, 0.4913], ["C", 0.3333, 0.5, 0.4913], ["C", 0.5, 0.8333, 0.4913], ["C", 0.5, 0.3333, 0.4913], ["C", 0.6667, 0.6667, 0.4913], ["C", 0.8333, 0.0, 0.4913], ["C", 0.6667, 0.1667, 0.4913], ["C", 0.8333, 0.5, 0.4913], ["C", 0.0, 0.8333, 0.4913], ["C", 0.0, 0.3333, 0.4913], ["Si", 0.1667, 0.6667, 0.4486], ["Si", 0.3333, 0.0, 0.4486], ["Si", 0.1667, 0.1667, 0.4486], ["Si", 0.3333, 0.5, 0.4486], ["Si", 0.5, 0.8333, 0.4486], ["Si", 0.5, 0.3333, 0.4486], ["Si", 0.6667, 0.6667, 0.4486], ["Si", 0.8333, 0.0, 0.4486], ["Si", 0.6667, 0.1667, 0.4486], ["Si", 0.8333, 0.5, 0.4486], ["Si", 0.0, 0.8333, 0.4486], ["Si", 0.0, 0.3333, 0.4486], ["C", 1.0, 0.5, 0.4345], ["C", 0.1667, 0.8333, 0.4345], ["C", 0.0, 0.0, 0.4345], ["C", 0.1667, 0.3333, 0.4345], ["C", 0.3333, 0.6667, 0.4345], ["C", 0.3333, 0.1667, 0.4345], ["C", 0.5, 0.5, 0.4345], ["C", 0.6667, 0.8333, 0.4345], ["C", 0.5, 1.0, 0.4345], ["C", 0.6667, 0.3333, 0.4345], ["C", 0.8333, 0.6667, 0.4345], ["C", 0.8333, 0.1667, 0.4345], ["Si", 1.0, 0.5, 0.3917], ["Si", 0.1667, 0.8333, 0.3917], ["Si", 0.0, 0.0, 0.3917], ["Si", 0.1667, 0.3333, 0.3917], ["Si", 0.3333, 0.6667, 0.3917], ["Si", 0.3333, 0.1667, 0.3917], ["Si", 0.5, 0.5, 0.3917], ["Si", 0.6667, 0.8333, 0.3917], ["Si", 0.5, 1.0, 0.3917], ["Si", 0.6667, 0.3333, 0.3917], ["Si", 0.8333, 0.6667, 0.3917], ["Si", 0.8333, 0.1667, 0.3917], ["C", 0.1667, 0.6667, 0.3775], ["C", 0.3333, 0.0, 0.3775], ["C", 0.1667, 0.1667, 0.3775], ["C", 0.3333, 0.5, 0.3775], ["C", 0.5, 0.8333, 0.3775], ["C", 0.5, 0.3333, 0.3775], ["C", 0.6667, 0.6667, 0.3775], ["C", 0.8333, 0.0, 0.3775], ["C", 0.6667, 0.1667, 0.3775], ["C", 0.8333, 0.5, 0.3775], ["C", 0.0, 0.8333, 0.3775], ["C", 0.0, 0.3333, 0.3775], ["H", 0.1667, 0.6667, 0.3533], ["H", 0.3333, 0.0, 0.3533], ["H", 0.1667, 0.1667, 0.3533], ["H", 0.3333, 0.5, 0.3533], ["H", 0.5, 0.8333, 0.3533], ["H", 0.5, 0.3333, 0.3533], ["H", 0.6667, 0.6667, 0.3533], ["H", 0.8333, 0.0, 0.3533], ["H", 0.6667, 0.1667, 0.3533], ["H", 0.8333, 0.5, 0.3533], ["H", 0.0, 0.8333, 0.3533], ["H", 0.0, 0.3333, 0.3533], ["Si", 0.0043, 0.5045, 0.9999], ["Si", 0.1724, 0.842, 0.0008], ["Si", 1.0, 0.0011, 0.9988], ["Si", 0.1692, 0.3365, 0.9993], ["Si", 0.3356, 0.6671, 0.0004], ["Si", 0.3388, 0.1742, 0.0], ["Si", 0.5029, 0.5034, 0.9984], ["Si", 0.6664, 0.8383, 0.9998], ["Si", 0.5024, 0.008, 0.0012], ["Si", 0.6688, 0.3377, 0.0007], ["Si", 0.8433, 0.67, 0.9996], ["Si", 0.8348, 0.1728, 0.9999], ["C", 0.17, 0.6711, 0.0137], ["C", 0.3358, 0.007, 0.015], ["C", 0.1679, 0.169, 0.0133], ["C", 0.3371, 0.5018, 0.014], ["C", 0.5, 0.8362, 0.0143], ["C", 0.5039, 0.3397, 0.0141], ["C", 0.6713, 0.6702, 0.0123], ["C", 0.8342, 0.0039, 0.0133], ["C", 0.6696, 0.1725, 0.0151], ["C", 0.8371, 0.5022, 0.0143], ["C", 0.0034, 0.8372, 0.0146], ["C", 0.0039, 0.3378, 0.0139], ["Si", 0.1672, 0.6673, 0.0568], ["Si", 0.3334, 0.0013, 0.0572], ["Si", 0.1666, 0.1668, 0.0563], ["Si", 0.3342, 0.5001, 0.0567], ["Si", 0.4999, 0.8336, 0.0569], ["Si", 0.5005, 0.3346, 0.0569], ["Si", 0.6673, 0.6671, 0.0561], ["Si", 0.8335, 0.0006, 0.0564], ["Si", 0.6673, 0.1678, 0.0572], ["Si", 0.834, 0.5003, 0.057], ["Si", 0.0004, 0.8341, 0.0569], ["Si", 0.0007, 0.3341, 0.0567], ["C", 0.1667, 0.5, 0.071], ["C", 0.3333, 0.8333, 0.071], ["C", 0.1667, 1.0, 0.071], ["C", 0.3333, 0.3333, 0.071], ["C", 0.5, 0.6667, 0.071], ["C", 0.5, 0.1667, 0.071], ["C", 0.6667, 0.5, 0.071], ["C", 0.8333, 0.8333, 0.071], ["C", 0.6667, 1.0, 0.071], ["C", 0.8333, 0.3333, 0.071], ["C", 0.0, 0.6667, 0.071], ["C", 0.0, 0.1667, 0.071], ["Si", 0.1667, 0.5, 0.1138], ["Si", 0.3333, 0.8333, 0.1138], ["Si", 0.1667, 1.0, 0.1138], ["Si", 0.3333, 0.3333, 0.1138], ["Si", 0.5, 0.6667, 0.1138], ["Si", 0.5, 0.1667, 0.1138], ["Si", 0.6667, 0.5, 0.1138], ["Si", 0.8333, 0.8333, 0.1138], ["Si", 0.6667, 1.0, 0.1138], ["Si", 0.8333, 0.3333, 0.1138], ["Si", 0.0, 0.6667, 0.1138], ["Si", 0.0, 0.1667, 0.1138], ["C", 0.1667, 0.6667, 0.1281], ["C", 0.3333, 0.0, 0.1281], ["C", 0.1667, 0.1667, 0.1281], ["C", 0.3333, 0.5, 0.1281], ["C", 0.5, 0.8333, 0.1281], ["C", 0.5, 0.3333, 0.1281], ["C", 0.6667, 0.6667, 0.1281], ["C", 0.8333, 0.0, 0.1281], ["C", 0.6667, 0.1667, 0.1281], ["C", 0.8333, 0.5, 0.1281], ["C", 0.0, 0.8333, 0.1281], ["C", 0.0, 0.3333, 0.1281], ["Si", 0.1667, 0.6667, 0.1707], ["Si", 0.3333, 0.0, 0.1707], ["Si", 0.1667, 0.1667, 0.1707], ["Si", 0.3333, 0.5, 0.1707], ["Si", 0.5, 0.8333, 0.1707], ["Si", 0.5, 0.3333, 0.1707], ["Si", 0.6667, 0.6667, 0.1707], ["Si", 0.8333, 0.0, 0.1707], ["Si", 0.6667, 0.1667, 0.1707], ["Si", 0.8333, 0.5, 0.1707], ["Si", 0.0, 0.8333, 0.1707], ["Si", 0.0, 0.3333, 0.1707], ["C", 1.0, 0.5, 0.1848], ["C", 0.1667, 0.8333, 0.1848], ["C", 0.0, 0.0, 0.1848], ["C", 0.1667, 0.3333, 0.1848], ["C", 0.3333, 0.6667, 0.1848], ["C", 0.3333, 0.1667, 0.1848], ["C", 0.5, 0.5, 0.1848], ["C", 0.6667, 0.8333, 0.1848], ["C", 0.5, 1.0, 0.1848], ["C", 0.6667, 0.3333, 0.1848], ["C", 0.8333, 0.6667, 0.1848], ["C", 0.8333, 0.1667, 0.1848], ["Si", 1.0, 0.5, 0.2276], ["Si", 0.1667, 0.8333, 0.2276], ["Si", 0.0, 0.0, 0.2276], ["Si", 0.1667, 0.3333, 0.2276], ["Si", 0.3333, 0.6667, 0.2276], ["Si", 0.3333, 0.1667, 0.2276], ["Si", 0.5, 0.5, 0.2276], ["Si", 0.6667, 0.8333, 0.2276], ["Si", 0.5, 1.0, 0.2276], ["Si", 0.6667, 0.3333, 0.2276], ["Si", 0.8333, 0.6667, 0.2276], ["Si", 0.8333, 0.1667, 0.2276], ["C", 0.1667, 0.6667, 0.2419], ["C", 0.3333, 0.0, 0.2419], ["C", 0.1667, 0.1667, 0.2419], ["C", 0.3333, 0.5, 0.2419], ["C", 0.5, 0.8333, 0.2419], ["C", 0.5, 0.3333, 0.2419], ["C", 0.6667, 0.6667, 0.2419], ["C", 0.8333, 0.0, 0.2419], ["C", 0.6667, 0.1667, 0.2419], ["C", 0.8333, 0.5, 0.2419], ["C", 0.0, 0.8333, 0.2419], ["C", 0.0, 0.3333, 0.2419], ["H", 0.1667, 0.6667, 0.2661], ["H", 0.3333, 0.0, 0.2661], ["H", 0.1667, 0.1667, 0.2661], ["H", 0.3333, 0.5, 0.2661], ["H", 0.5, 0.8333, 0.2661], ["H", 0.5, 0.3333, 0.2661], ["H", 0.6667, 0.6667, 0.2661], ["H", 0.8333, 0.0, 0.2661], ["H", 0.6667, 0.1667, 0.2661], ["H", 0.8333, 0.5, 0.2661], ["H", 0.0, 0.8333, 0.2661], ["H", 0.0, 0.3333, 0.2661], ["O", 0.5135, 0.2038, 0.8412], ["Hf", 0.4375, 0.1296, 0.6892], ["O", 0.4053, 0.9183, 0.8563], ["O", 0.1781, 0.8503, 0.9637], ["O", 0.4981, 0.5023, 0.657], ["O", 0.568, 0.494, 0.832], ["O", 0.6366, 0.0066, 0.9006], ["Hf", 0.8851, 0.6549, 0.7472], ["O", 0.4985, 0.0143, 0.6565], ["O", 0.6675, 0.296, 0.906], ["O", 0.8104, 0.0474, 0.7231], ["O", 0.9331, 0.3421, 0.718], ["O", 0.3268, 0.6848, 0.658], ["O", 0.2149, 0.0796, 0.8584], ["Hf", 0.6545, 0.6437, 0.6814], ["O", 0.2391, 0.6354, 0.727], ["O", 0.7191, 0.557, 0.7155], ["Y", 0.7441, 0.7333, 0.9346], ["Hf", 0.5445, 0.1137, 0.8793], ["O", 0.9994, 0.6464, 0.7116], ["O", 0.1791, 0.3494, 0.9623], ["O", 0.1367, 0.6313, 0.8512], ["Hf", 0.8296, 0.0638, 0.8791], ["O", 0.9943, 0.0094, 0.6583], ["O", 0.9551, 0.339, 0.775], ["Hf", 0.7608, 0.1869, 0.7452], ["O", 0.0421, 0.8418, 0.9077], ["O", 0.8992, 0.987, 0.8396], ["O", 0.8632, 0.4116, 0.8359], ["O", 0.5015, 0.5014, 0.9599], ["O", 0.9432, 0.5236, 0.9067], ["O", 0.3543, 0.1928, 0.9631], ["O", 0.0714, 0.7195, 0.7706], ["O", 0.2667, 0.4531, 0.7776], ["Y", 0.2111, 0.2863, 0.8665], ["Hf", 0.9591, 0.9738, 0.7969], ["O", 0.802, 0.0376, 0.7878], ["O", 0.5673, 0.9652, 0.752], ["Y", 0.3061, 0.8374, 0.7514], ["O", 0.6317, 0.5356, 0.904], ["Hf", 0.8614, 0.2439, 0.8138], ["O", 0.331, 0.1625, 0.6571], ["O", 0.7891, 0.5223, 0.7835], ["O", 0.5386, 0.7449, 0.8442], ["Hf", 0.4398, 0.5534, 0.8054], ["Y", 0.8235, 0.4363, 0.6876], ["O", 0.8518, 0.6965, 0.8517], ["Y", 0.4837, 0.8612, 0.9349], ["Hf", 0.002, 0.9067, 0.8664], ["O", 0.4955, 0.4331, 0.7765], ["Hf", 0.5158, 0.3255, 0.9286], ["O", 0.0065, 0.2709, 0.8477], ["O", 0.6541, 0.835, 0.9625], ["O", 0.8166, 0.6498, 0.6572], ["O", 0.7842, 0.846, 0.8896], ["Hf", 0.3148, 0.0265, 0.8249], ["O", 0.0019, 0.5105, 0.9621], ["O", 0.8578, 0.8256, 0.7623], ["Hf", 0.123, 0.437, 0.7444], ["O", 0.606, 0.7593, 0.7124], ["O", 0.3301, 0.3256, 0.9113], ["O", 0.0152, 0.5229, 0.6578], ["O", 0.1605, 0.8347, 0.6554], ["Y", 0.6331, 0.9652, 0.6847], ["O", 0.3508, 0.8907, 0.7992], ["O", 0.3316, 0.9157, 0.7052], ["O", 0.6776, 0.2132, 0.7887], ["O", 0.1893, 0.4728, 0.8949], ["O", 0.6694, 0.3452, 0.9629], ["O", 0.639, 0.3178, 0.6578], ["Hf", 0.0854, 0.7041, 0.9304], ["O", 0.2668, 0.7515, 0.9092], ["O", 0.337, 0.6555, 0.9629], ["O", 0.9974, 0.9926, 0.9622], ["O", 0.403, 0.1184, 0.9088], ["O", 0.5035, 0.0181, 0.9653], ["Y", 0.5634, 0.9289, 0.8126], ["O", 0.385, 0.1746, 0.7915], ["Hf", 0.6839, 0.8622, 0.7501], ["Y", 0.1733, 0.0689, 0.9298], ["O", 0.8336, 0.1936, 0.9636], ["O", 0.6692, 0.8206, 0.6558], ["O", 0.5493, 0.7436, 0.7843], ["O", 0.896, 0.2567, 0.9009], ["O", 0.3678, 0.1888, 0.7256], ["Hf", 0.5946, 0.347, 0.8028], ["O", 0.4678, 0.6684, 0.9043], ["O", 0.8631, 0.67, 0.9627], ["O", 0.0304, 0.0917, 0.8933], ["O", 0.1698, 0.2945, 0.7276], ["O", 0.1595, 0.3387, 0.6571], ["Hf", 0.001, 0.4396, 0.8721], ["O", 0.076, 0.8886, 0.8202], ["O", 0.1249, 0.1425, 0.7837], ["O", 0.7114, 0.1007, 0.8458], ["Hf", 0.1825, 0.7077, 0.6838], ["Y", 0.0174, 0.1813, 0.6867], ["Hf", 0.8337, 0.3381, 0.9354], ["O", 0.6423, 0.1973, 0.7116], ["Hf", 0.3396, 0.6856, 0.8691], ["O", 0.8199, 0.1521, 0.6588], ["Y", 0.9815, 0.6418, 0.8165], ["Hf", 0.317, 0.4924, 0.932], ["O", 0.3122, 0.5015, 0.8428], ["Hf", 0.652, 0.6474, 0.866], ["Hf", 0.3047, 0.2693, 0.7583]]}, "structure_after_r2scan": {"lattice_angstrom": [[9.228, 5.328, 0.0], [-9.228, 5.328, 0.0], [0.0, 0.0, 44.245]], "sites_fractional": [["Si", 0.002, 0.5008, 0.6196], ["Si", 0.1635, 0.8323, 0.6187], ["Si", 0.9979, 0.9991, 0.6212], ["Si", 0.1647, 0.3327, 0.6203], ["Si", 0.3314, 0.6671, 0.6203], ["Si", 0.3289, 0.1637, 0.6197], ["Si", 0.495, 0.496, 0.6191], ["Si", 0.6669, 0.8289, 0.6179], ["Si", 0.4971, 0.9999, 0.6187], ["Si", 0.6579, 0.3273, 0.6202], ["Si", 0.8312, 0.6628, 0.6193], ["Si", 0.8293, 0.1626, 0.6205], ["C", 0.1658, 0.6662, 0.6048], ["C", 0.3308, 0.9986, 0.6049], ["C", 0.1643, 0.1653, 0.6058], ["C", 0.3311, 0.5002, 0.6059], ["C", 0.4996, 0.8327, 0.6059], ["C", 0.4956, 0.3306, 0.6053], ["C", 0.6643, 0.662, 0.6047], ["C", 0.8317, 0.9984, 0.6055], ["C", 0.6648, 0.1654, 0.6055], ["C", 0.8304, 0.4953, 0.6064], ["C", 0.9964, 0.8318, 0.6058], ["C", 0.9964, 0.331, 0.6062], ["Si", 0.1666, 0.6663, 0.5625], ["Si", 0.3328, 0.9998, 0.5624], ["Si", 0.1662, 0.1663, 0.5631], ["Si", 0.3327, 0.5, 0.5629], ["Si", 0.4997, 0.8331, 0.5627], ["Si", 0.499, 0.3327, 0.5626], ["Si", 0.6663, 0.6657, 0.5623], ["Si", 0.8335, 0.0001, 0.5628], ["Si", 0.6668, 0.1667, 0.5627], ["Si", 0.8327, 0.4987, 0.563], ["Si", 0.9992, 0.8333, 0.5629], ["Si", 0.999, 0.3326, 0.5631], ["C", 0.1667, 0.5, 0.5484], ["C", 0.3333, 0.8333, 0.5484], ["C", 0.1667, 1.0, 0.5484], ["C", 0.3333, 0.3333, 0.5484], ["C", 0.5, 0.6667, 0.5484], ["C", 0.5, 0.1667, 0.5484], ["C", 0.6667, 0.5, 0.5484], ["C", 0.8333, 0.8333, 0.5484], ["C", 0.6667, 1.0, 0.5484], ["C", 0.8333, 0.3333, 0.5484], ["C", 0.0, 0.6667, 0.5484], ["C", 0.0, 0.1667, 0.5484], ["Si", 0.1667, 0.5, 0.5056], ["Si", 0.3333, 0.8333, 0.5056], ["Si", 0.1667, 1.0, 0.5056], ["Si", 0.3333, 0.3333, 0.5056], ["Si", 0.5, 0.6667, 0.5056], ["Si", 0.5, 0.1667, 0.5056], ["Si", 0.6667, 0.5, 0.5056], ["Si", 0.8333, 0.8333, 0.5056], ["Si", 0.6667, 1.0, 0.5056], ["Si", 0.8333, 0.3333, 0.5056], ["Si", 0.0, 0.6667, 0.5056], ["Si", 0.0, 0.1667, 0.5056], ["C", 0.1667, 0.6667, 0.4913], ["C", 0.3333, 0.0, 0.4913], ["C", 0.1667, 0.1667, 0.4913], ["C", 0.3333, 0.5, 0.4913], ["C", 0.5, 0.8333, 0.4913], ["C", 0.5, 0.3333, 0.4913], ["C", 0.6667, 0.6667, 0.4913], ["C", 0.8333, 0.0, 0.4913], ["C", 0.6667, 0.1667, 0.4913], ["C", 0.8333, 0.5, 0.4913], ["C", 0.0, 0.8333, 0.4913], ["C", 0.0, 0.3333, 0.4913], ["Si", 0.1667, 0.6667, 0.4486], ["Si", 0.3333, 0.0, 0.4486], ["Si", 0.1667, 0.1667, 0.4486], ["Si", 0.3333, 0.5, 0.4486], ["Si", 0.5, 0.8333, 0.4486], ["Si", 0.5, 0.3333, 0.4486], ["Si", 0.6667, 0.6667, 0.4486], ["Si", 0.8333, 0.0, 0.4486], ["Si", 0.6667, 0.1667, 0.4486], ["Si", 0.8333, 0.5, 0.4486], ["Si", 0.0, 0.8333, 0.4486], ["Si", 0.0, 0.3333, 0.4486], ["C", 1.0, 0.5, 0.4345], ["C", 0.1667, 0.8333, 0.4345], ["C", 0.0, 0.0, 0.4345], ["C", 0.1667, 0.3333, 0.4345], ["C", 0.3333, 0.6667, 0.4345], ["C", 0.3333, 0.1667, 0.4345], ["C", 0.5, 0.5, 0.4345], ["C", 0.6667, 0.8333, 0.4345], ["C", 0.5, 1.0, 0.4345], ["C", 0.6667, 0.3333, 0.4345], ["C", 0.8333, 0.6667, 0.4345], ["C", 0.8333, 0.1667, 0.4345], ["Si", 1.0, 0.5, 0.3917], ["Si", 0.1667, 0.8333, 0.3917], ["Si", 0.0, 0.0, 0.3917], ["Si", 0.1667, 0.3333, 0.3917], ["Si", 0.3333, 0.6667, 0.3917], ["Si", 0.3333, 0.1667, 0.3917], ["Si", 0.5, 0.5, 0.3917], ["Si", 0.6667, 0.8333, 0.3917], ["Si", 0.5, 1.0, 0.3917], ["Si", 0.6667, 0.3333, 0.3917], ["Si", 0.8333, 0.6667, 0.3917], ["Si", 0.8333, 0.1667, 0.3917], ["C", 0.1667, 0.6667, 0.3775], ["C", 0.3333, 0.0, 0.3775], ["C", 0.1667, 0.1667, 0.3775], ["C", 0.3333, 0.5, 0.3775], ["C", 0.5, 0.8333, 0.3775], ["C", 0.5, 0.3333, 0.3775], ["C", 0.6667, 0.6667, 0.3775], ["C", 0.8333, 0.0, 0.3775], ["C", 0.6667, 0.1667, 0.3775], ["C", 0.8333, 0.5, 0.3775], ["C", 0.0, 0.8333, 0.3775], ["C", 0.0, 0.3333, 0.3775], ["H", 0.1667, 0.6667, 0.3533], ["H", 0.3333, 0.0, 0.3533], ["H", 0.1667, 0.1667, 0.3533], ["H", 0.3333, 0.5, 0.3533], ["H", 0.5, 0.8333, 0.3533], ["H", 0.5, 0.3333, 0.3533], ["H", 0.6667, 0.6667, 0.3533], ["H", 0.8333, 0.0, 0.3533], ["H", 0.6667, 0.1667, 0.3533], ["H", 0.8333, 0.5, 0.3533], ["H", 0.0, 0.8333, 0.3533], ["H", 0.0, 0.3333, 0.3533], ["Si", 0.0025, 0.501, 0.0], ["Si", 0.1709, 0.8385, 0.0003], ["Si", 0.0001, 0.9994, 0.999], ["Si", 0.1675, 0.333, 0.9996], ["Si", 0.3339, 0.6635, 0.0002], ["Si", 0.3378, 0.1704, 0.0], ["Si", 0.502, 0.5005, 0.9987], ["Si", 0.6661, 0.836, 0.9996], ["Si", 0.5017, 0.0052, 0.0007], ["Si", 0.6686, 0.3348, 0.0005], ["Si", 0.842, 0.6681, 0.9992], ["Si", 0.8341, 0.1692, 0.0001], ["C", 0.1688, 0.6684, 0.0134], ["C", 0.3349, 0.0035, 0.0146], ["C", 0.168, 0.167, 0.0134], ["C", 0.336, 0.4991, 0.014], ["C", 0.4992, 0.8337, 0.0139], ["C", 0.5033, 0.3368, 0.0138], ["C", 0.6704, 0.668, 0.0122], ["C", 0.8337, 0.0014, 0.0134], ["C", 0.6687, 0.1696, 0.0148], ["C", 0.8359, 0.5002, 0.014], ["C", 0.0029, 0.8348, 0.0143], ["C", 0.0026, 0.335, 0.014], ["Si", 0.1669, 0.6668, 0.0567], ["Si", 0.3331, 0.0006, 0.057], ["Si", 0.1667, 0.1664, 0.0564], ["Si", 0.3341, 0.4996, 0.0568], ["Si", 0.4997, 0.8332, 0.0567], ["Si", 0.5005, 0.334, 0.0568], ["Si", 0.6673, 0.6667, 0.0561], ["Si", 0.8333, 0.0002, 0.0565], ["Si", 0.667, 0.1673, 0.0571], ["Si", 0.8337, 0.4999, 0.0568], ["Si", 0.0004, 0.8336, 0.0567], ["Si", 0.0004, 0.3336, 0.0567], ["C", 0.1667, 0.5, 0.071], ["C", 0.3333, 0.8333, 0.071], ["C", 0.1667, 1.0, 0.071], ["C", 0.3333, 0.3333, 0.071], ["C", 0.5, 0.6667, 0.071], ["C", 0.5, 0.1667, 0.071], ["C", 0.6667, 0.5, 0.071], ["C", 0.8333, 0.8333, 0.071], ["C", 0.6667, 1.0, 0.071], ["C", 0.8333, 0.3333, 0.071], ["C", 0.0, 0.6667, 0.071], ["C", 0.0, 0.1667, 0.071], ["Si", 0.1667, 0.5, 0.1138], ["Si", 0.3333, 0.8333, 0.1138], ["Si", 0.1667, 1.0, 0.1138], ["Si", 0.3333, 0.3333, 0.1138], ["Si", 0.5, 0.6667, 0.1138], ["Si", 0.5, 0.1667, 0.1138], ["Si", 0.6667, 0.5, 0.1138], ["Si", 0.8333, 0.8333, 0.1138], ["Si", 0.6667, 1.0, 0.1138], ["Si", 0.8333, 0.3333, 0.1138], ["Si", 0.0, 0.6667, 0.1138], ["Si", 0.0, 0.1667, 0.1138], ["C", 0.1667, 0.6667, 0.1281], ["C", 0.3333, 0.0, 0.1281], ["C", 0.1667, 0.1667, 0.1281], ["C", 0.3333, 0.5, 0.1281], ["C", 0.5, 0.8333, 0.1281], ["C", 0.5, 0.3333, 0.1281], ["C", 0.6667, 0.6667, 0.1281], ["C", 0.8333, 0.0, 0.1281], ["C", 0.6667, 0.1667, 0.1281], ["C", 0.8333, 0.5, 0.1281], ["C", 0.0, 0.8333, 0.1281], ["C", 0.0, 0.3333, 0.1281], ["Si", 0.1667, 0.6667, 0.1707], ["Si", 0.3333, 0.0, 0.1707], ["Si", 0.1667, 0.1667, 0.1707], ["Si", 0.3333, 0.5, 0.1707], ["Si", 0.5, 0.8333, 0.1707], ["Si", 0.5, 0.3333, 0.1707], ["Si", 0.6667, 0.6667, 0.1707], ["Si", 0.8333, 0.0, 0.1707], ["Si", 0.6667, 0.1667, 0.1707], ["Si", 0.8333, 0.5, 0.1707], ["Si", 0.0, 0.8333, 0.1707], ["Si", 0.0, 0.3333, 0.1707], ["C", 1.0, 0.5, 0.1848], ["C", 0.1667, 0.8333, 0.1848], ["C", 0.0, 0.0, 0.1848], ["C", 0.1667, 0.3333, 0.1848], ["C", 0.3333, 0.6667, 0.1848], ["C", 0.3333, 0.1667, 0.1848], ["C", 0.5, 0.5, 0.1848], ["C", 0.6667, 0.8333, 0.1848], ["C", 0.5, 1.0, 0.1848], ["C", 0.6667, 0.3333, 0.1848], ["C", 0.8333, 0.6667, 0.1848], ["C", 0.8333, 0.1667, 0.1848], ["Si", 1.0, 0.5, 0.2276], ["Si", 0.1667, 0.8333, 0.2276], ["Si", 0.0, 0.0, 0.2276], ["Si", 0.1667, 0.3333, 0.2276], ["Si", 0.3333, 0.6667, 0.2276], ["Si", 0.3333, 0.1667, 0.2276], ["Si", 0.5, 0.5, 0.2276], ["Si", 0.6667, 0.8333, 0.2276], ["Si", 0.5, 1.0, 0.2276], ["Si", 0.6667, 0.3333, 0.2276], ["Si", 0.8333, 0.6667, 0.2276], ["Si", 0.8333, 0.1667, 0.2276], ["C", 0.1667, 0.6667, 0.2419], ["C", 0.3333, 0.0, 0.2419], ["C", 0.1667, 0.1667, 0.2419], ["C", 0.3333, 0.5, 0.2419], ["C", 0.5, 0.8333, 0.2419], ["C", 0.5, 0.3333, 0.2419], ["C", 0.6667, 0.6667, 0.2419], ["C", 0.8333, 0.0, 0.2419], ["C", 0.6667, 0.1667, 0.2419], ["C", 0.8333, 0.5, 0.2419], ["C", 0.0, 0.8333, 0.2419], ["C", 0.0, 0.3333, 0.2419], ["H", 0.1667, 0.6667, 0.2661], ["H", 0.3333, 0.0, 0.2661], ["H", 0.1667, 0.1667, 0.2661], ["H", 0.3333, 0.5, 0.2661], ["H", 0.5, 0.8333, 0.2661], ["H", 0.5, 0.3333, 0.2661], ["H", 0.6667, 0.6667, 0.2661], ["H", 0.8333, 0.0, 0.2661], ["H", 0.6667, 0.1667, 0.2661], ["H", 0.8333, 0.5, 0.2661], ["H", 0.0, 0.8333, 0.2661], ["H", 0.0, 0.3333, 0.2661], ["O", 0.5152, 0.185, 0.8404], ["Hf", 0.4402, 0.1232, 0.6883], ["O", 0.4062, 0.9008, 0.8559], ["O", 0.1757, 0.844, 0.9629], ["O", 0.4992, 0.4993, 0.6566], ["O", 0.5739, 0.4783, 0.8311], ["O", 0.6345, 0.9875, 0.9003], ["Hf", 0.8838, 0.6394, 0.747], ["O", 0.5001, 0.0084, 0.6562], ["O", 0.6659, 0.2775, 0.9058], ["O", 0.813, 0.0388, 0.7231], ["O", 0.9349, 0.3351, 0.7184], ["O", 0.3267, 0.6792, 0.6574], ["O", 0.214, 0.0673, 0.8567], ["Hf", 0.6558, 0.637, 0.681], ["O", 0.2405, 0.6245, 0.7263], ["O", 0.7194, 0.5458, 0.7147], ["Y", 0.716, 0.7039, 0.935], ["Hf", 0.5454, 0.0966, 0.8789], ["O", 0.999, 0.6367, 0.7111], ["O", 0.1754, 0.342, 0.9626], ["O", 0.1413, 0.6122, 0.8501], ["Hf", 0.8298, 0.0463, 0.8796], ["O", 0.9945, 0.0057, 0.6578], ["O", 0.9585, 0.3223, 0.7753], ["Hf", 0.7629, 0.1766, 0.7452], ["O", 0.0521, 0.8293, 0.9062], ["O", 0.8978, 0.9696, 0.8398], ["O", 0.865, 0.3958, 0.8358], ["O", 0.5015, 0.4979, 0.9598], ["O", 0.9453, 0.5113, 0.9062], ["O", 0.3528, 0.1837, 0.9629], ["O", 0.0722, 0.702, 0.77], ["O", 0.2696, 0.4414, 0.7775], ["Y", 0.2122, 0.271, 0.8676], ["Hf", 0.9588, 0.9564, 0.7969], ["O", 0.8032, 0.0212, 0.7881], ["O", 0.5699, 0.9532, 0.752], ["Y", 0.3101, 0.8272, 0.7507], ["O", 0.625, 0.5115, 0.9026], ["Hf", 0.8634, 0.2279, 0.8141], ["O", 0.3327, 0.1565, 0.6567], ["O", 0.7894, 0.5021, 0.7824], ["O", 0.5402, 0.7259, 0.8438], ["Hf", 0.4435, 0.538, 0.8052], ["Y", 0.8249, 0.4269, 0.6875], ["O", 0.8547, 0.6817, 0.8505], ["Y", 0.4814, 0.8521, 0.9357], ["Hf", 0.0045, 0.892, 0.8662], ["O", 0.4963, 0.4169, 0.776], ["Hf", 0.5115, 0.3042, 0.9284], ["O", 0.0085, 0.2557, 0.8478], ["O", 0.6522, 0.8302, 0.9624], ["O", 0.8175, 0.6484, 0.6567], ["O", 0.7836, 0.8252, 0.8898], ["Hf", 0.3162, 0.0106, 0.8244], ["O", 0.9994, 0.5033, 0.9621], ["O", 0.859, 0.8108, 0.7619], ["Hf", 0.1255, 0.4275, 0.7447], ["O", 0.6097, 0.7534, 0.712], ["O", 0.3285, 0.3116, 0.9121], ["O", 0.0145, 0.5176, 0.6572], ["O", 0.1615, 0.8289, 0.6554], ["Y", 0.6352, 0.9596, 0.6845], ["O", 0.3541, 0.8774, 0.7986], ["O", 0.336, 0.9084, 0.7048], ["O", 0.6796, 0.1977, 0.7886], ["O", 0.1911, 0.4586, 0.8947], ["O", 0.67, 0.3395, 0.9623], ["O", 0.6403, 0.3136, 0.6575], ["Hf", 0.0868, 0.6913, 0.9303], ["O", 0.2665, 0.7357, 0.9089], ["O", 0.3327, 0.6479, 0.9627], ["O", 0.0, 0.9932, 0.9626], ["O", 0.4004, 0.1017, 0.9076], ["O", 0.5025, 0.0139, 0.9645], ["Y", 0.5648, 0.9121, 0.8127], ["O", 0.3834, 0.1582, 0.7911], ["Hf", 0.6868, 0.8512, 0.75], ["Y", 0.1687, 0.0492, 0.931], ["O", 0.8327, 0.1851, 0.9635], ["O", 0.6685, 0.8152, 0.6555], ["O", 0.5503, 0.7277, 0.7837], ["O", 0.8941, 0.2417, 0.9008], ["O", 0.3669, 0.1789, 0.7249], ["Hf", 0.5941, 0.3295, 0.8025], ["O", 0.47, 0.6561, 0.9055], ["O", 0.8567, 0.666, 0.9621], ["O", 0.0306, 0.0741, 0.8933], ["O", 0.1728, 0.288, 0.7269], ["O", 0.1589, 0.3341, 0.6566], ["Hf", 0.002, 0.4243, 0.8723], ["O", 0.0774, 0.8719, 0.8196], ["O", 0.1213, 0.1202, 0.7812], ["O", 0.7128, 0.0839, 0.846], ["Hf", 0.1836, 0.7004, 0.6832], ["Y", 0.0197, 0.1766, 0.6861], ["Hf", 0.8337, 0.3279, 0.9355], ["O", 0.644, 0.1858, 0.7114], ["Hf", 0.342, 0.6687, 0.8696], ["O", 0.8206, 0.1494, 0.6584], ["Y", 0.9848, 0.6247, 0.8159], ["Hf", 0.3155, 0.4795, 0.9328], ["O", 0.3175, 0.4829, 0.843], ["Hf", 0.6563, 0.6298, 0.8655], ["Hf", 0.3038, 0.2567, 0.7577]]}, "definitions": "The barrier for holes is the channel's valence edge less the insulator's, and that for electrons is the insulator's conduction edge less the channel's. By our own rule, the glass's valence edge passes over one filled level for every 20 anions, which in oxides usually puts it 0.2 to 0.7 eV under the highest, and with nitrogen can put it further. Its conduction edge passes over up to as many empty levels that are spread over fewer than ten atoms.", "run_times": ["r²SCAN and HSE06 on the channel's crystal (8 atoms): 8 s on 16 vCPUs (Intel Xeon).", "melt, quench and vibrations of the glass with PET-MAD, 6 runs (97 atoms): 1,533 to 2,542 s each on 4 vCPUs (AMD EPYC).", "r²SCAN relaxation of the glass in the DFT code, 6 runs (97 atoms): 140 to 791 s each on 16 vCPUs (AMD EPYC, Intel Xeon).", "levels of the glass in the DFT code, once with HSE06 and twice with dielectric-dependent PBE0, 6 runs (97 atoms): 467 to 721 s each on 16 vCPUs (AMD EPYC, Intel Xeon).", "melt and quench of the insulator on the channel with PET-MAD, 10 runs (274 atoms): 787 to 1,891 s each on 16 vCPUs (AMD EPYC, Intel Xeon).", "r²SCAN relaxation of the stack in the DFT code, 10 runs (370 atoms): 219 to 894 s each on 16 vCPUs (AMD EPYC, Intel Xeon)."]}